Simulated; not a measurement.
{"formula": "Zr3AsN", "space_group": "Cmcm", "property": "optical response and colour of a metal", "method": {"name": "r²SCAN", "program": "dft", "known_error": "In our tests on 21 metals, its reflectance near 633 nm missed the measured one by 4 percentage points in the median, but by 19 to 28 in copper, TiN and AuAl₂, and in an earlier test by 38 in VN."}, "notes": ["The spectrum is that of independent particles, without local fields or spin–orbit coupling. The free electrons' damping isn't calculated, but taken as 0.1 eV. The transitions between bands are smeared by 0.1 eV, and their lifetimes, which would smooth peaks and dips, are left out.", "A reflectance is a flat surface's at normal incidence, and the colour is that of its mirror reflection in daylight. They and ε are means over polarisations. The film is free-standing and has that mean ε, and the sunlight is AM1.5G. The sphere is far smaller than the wavelength, and a value for a range is a mean over photon energy.", "The lowest plasmon is taken as the first energy at which ε₁ rises through zero with an ε₂ under 2, or under 5 if that zero is sharp. The strongest peak of energy loss can lie far higher. Over 8 eV ε₁ often grazes zero, so the plasmon can be many eV wide, and another zero could have counted. Its energy hasn't been tested against measurement."], "structure": {"cell": {"a": 3.5, "b": 11.176, "c": 8.537}, "sites": [["Zr", "4c", 0, 0.0588, 0.25], ["Zr", "8f", 0, 0.3683, 0.0543], ["As", "4c", 0, 0.7457, 0.25], ["N", "4a", 0, 0, 0]], "relaxed_in": "r²SCAN", "starting_structure": "a calculated one from the Alexandria database"}, "values": {"unscreened_plasma_energy_of_free_electrons_eV": 3.15, "least_unscreened_plasma_energy_over_polarisations_eV": 2.33, "polarisation_of_plasmon_and_onset": "along c", "lowest_plasmon_eV": 18.82, "interband_onset_eV": null, "reflectance_percent": {"450 nm": 49, "550 nm": 55, "633 nm": 56, "650 nm": 56}, "permittivity_at_633_nm": {"ε1": -1.5, "ε2": 21}, "interband_ε2": {"0.5 eV": 50, "0.75 eV": 45, "1 eV": 40, "1.25 eV": 30, "1.5 eV": 26, "2 eV": 20, "3 eV": 10, "5 eV": 8.9}, "plasmonic_quality_−ε1/ε2_at_633_nm": 0.07, "colour_CIELAB": {"L*": 79, "a*": -1, "b*": 5, "C*": 5}, "sunlight_absorbed_by_an_opaque_piece_percent": 44, "daylight_through_a_10_nm_film_percent": 24, "width_of_hyperbolic_range_eV": 0.0, "absorption_of_a_small_sphere_in_water_um2_per_um3": {"400 to 700 nm": 18, "700 to 1350 nm": 4.7}, "mean_interband_ε2_from_800_to_2500_nm": 37}, "ground_state": {"method": "r²SCAN", "program": "dft", "energy_above_hull_meV_per_atom": 0, "magnetic_order": "none"}, "notes_on_the_results": {"notes": ["The free electrons' plasma energy is 3.15 eV (3.4 along a, 2.3 along b and 3.5 along c). The plasmon is given for light polarised along c, where the crystal conducts best. That polarisation's ε₁ first rises through zero at 0.76 eV, but with an ε₂ of 42 that is too damped to count as a plasmon. The lowest zero that is sharp, or has little loss, is the plasmon at 18.82 eV.", "For light polarised along c, the ε₂ of the transitions between bands is already over 1 at 0.3 eV, the lowest energy that is looked at, so no onset is given. A clear window, in which it stays under 1 just above the plasmon, is looked for only where the plasmon lies under 5 eV.", "At 633 nm, by axis, ε is 1.5 + 21i along a, −1.2 + 18i along b and −4.8 + 23i along c. Depending on the polarisation, it reflects 54% along a, 53% along b and 60% along c, a contrast of 7 points.", "The absorption of a small sphere of it in water has no strong, clear peak between 0.5 and 5 eV, but rises to 41 μm² per μm³ by 5 eV. The sphere's plasmon needs ε₁ near −3.5 and a small ε₂.", "From 1.00 eV to 2.19 eV, ε₁ is negative for one polarisation and positive for another, and that is the widest of several such stretches. But to count as hyperbolic it has to be larger in size than ε₂ in both, and no such range is 0.05 eV wide. Within that stretch it comes nearest at 1.69 eV, where ε is 2.6 + 27i along a, −3.4 + 27i along b and 3.4 + 29i along c."]}, "run_times": {"this_property": ["r²SCAN single point with independent-particle optics (10 atoms, 384 k-points, 137 bands, k·p interpolation between the k-points): 1.9 min on 4 vCPUs (AMD EPYC)."]}}